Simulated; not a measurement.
{"formula": "Sc2RuAu", "space_group": "P4/mmm", "property": "barrier to an atom's migration", "of": {"atom": "Sc", "mechanism": "vacancy", "path": "the easiest that leads in all three directions"}, "method": {"name": "r²SCAN in a supercell, on paths from nudged elastic bands in the learned potential PET-MAD", "program": "The DFT code, with UPET 0.3.1 and ASE 3.30 for the paths", "known_error": "For vacancies in eight pure metals in our tests, plain r²SCAN missed measured barriers by 0.12 eV on average."}, "notes": ["The barrier is the least energy, above the lowest form of one isolated vacancy, at which the hops that were found join into one network in three directions. The energy to make the vacancy, its binding to other defects, and zero-point motion are left out.", "The supercell has 64 atoms and repeats every 11.4 Å, with the crystal's lattice held. The vacancy is neutral, since the crystal is a metal.", "The potential's own figures, the neighbours at the saddle and the size corrections come from structures that the learned potential PET-MAD relaxed and DFT didn't. The potential was trained on r²SCAN.", "For the vacancy and the saddle, DFT's energy is that of a structure which the potential relaxed and DFT didn't, since DFT's forces on it were already small. Only hops between Sc's own sites were tried, though in an alloy a path through another element's may be lower.", "Each energy has its own size correction, for the strain between the defect and its periodic copies, which the potential finds in a cell of 256 atoms.", "The search follows a limited number of forms and hops, and can miss a lower path.", "Fixed settings of the search for hops, unless a run says otherwise: BFGS relaxes the defect's forms to 0.015 eV/Å or for 150 steps, whichever comes first. Each hop is first relaxed halfway along, in up to 5 of the roomiest ways past the atoms in between. Only hops that may bear on a barrier, and a few more, get a band, by one of those ways. Another way gets one only if its middle lies below that band's top, so a lower way can be missed. A band starts with 5 to 9 images between its ends, and has springs of 1 eV/Å² and the improved tangent. FIRE moves it to 0.3 eV/Å or for 25 steps, and then, with its top image climbing and looser limits for the others, to 0.04 eV/Å or for 80 steps. A band that passes a resting place is split there. A top image that hasn't settled is then moved on its own, by BFGS. A hop is given up if its ends relax to other places, if over 0.12 eV/Å is left on its top image, or if an atom jumps over 2.2 Å between images. In a larger cell BFGS relaxes each form and saddle to 0.01 eV/Å or for 110 steps, with a saddle kept from moving along its unstable mode, or along its band if none is found. It counts as lost there if its fastest atom's distance to one of its 4 nearest neighbours changes by over 0.3 Å. Any band still running 120 minutes into the search is stopped, and so is any relaxation at 180 minutes.", "Fixed settings of the denser bands in PET-MAD: up to 12 hops that still have no saddle, and may decide the easiest path or the barrier that was asked for, get such bands from two starts, and keep the lower. Those have 7 to 35 images between their ends, whatever number the run has set, and springs of 5 eV/Å². FIRE moves them whole for up to 250 steps, and only then do their top images climb, by BFGS. They are given up 220 minutes into the search, and in this potential the search's other two limits on time are 180 minutes longer than usual.", "Fixed settings of DFT's correction of a hop: it takes up to 10 quasi-Newton steps, which start from the potential's force constants and move no atom over 0.2 Å. They end once the next is predicted to change the energy by under 0.02 eV, or 0.06 after the last that is allowed, and that change is added. A saddle whose first forces reach 0.15 eV/Å (rms) is also tested by a step off it, if any step is left.", "The values leave out spin–orbit coupling."], "caution": "The crystal's structure or ground state is in some doubt; see the notes after the results.", "structure": {"cell": {"a": 4.59, "c": 3.357}, "sites": [["Sc", "2e", 0, 0.5, 0.5], ["Ru", "1a", 0, 0, 0], ["Au", "1c", 0.5, 0.5, 0]], "relaxed_in": "r²SCAN", "starting_structure": "a calculated one from the Alexandria database"}, "values": {"barrier_in_all_three_directions_eV": 1.13, "hops_calculated_in_DFT": [{"between": "two Sc sites", "length_Å": 3.25, "direction": "along ⟨110⟩", "saddle_above_the_lowest_form_eV": 0.99}, {"between": "two Sc sites", "length_Å": 3.36, "direction": "along c", "saddle_above_the_lowest_form_eV": 1.13}], "neighbours_of_the_moving_atom": {"at_the_limiting_saddle": "2 Ru at 2.56 Å and 2 Au at 2.68 Å", "nearest_other_atom_there": "Sc at 3.58 Å", "nearest_Ru_there_had_they_not_moved": "2.29 Å", "nearest_Ru_when_it_is_on_its_lattice_site": "4 at 2.84 Å"}, "size_correction_in_the_barrier_eV": 0.11, "by_the_learned_potential_alone": {"barrier_in_all_three_directions_eV": 1.24, "energies_along_the_limiting_hop_without_size_correction_eV": [0.0, 0.34, 0.89, 1.13, 0.85, 0.3, 0.0], "limiting_hop_bows_by_Å": 0.0}}, "ground_state": {"method": "r²SCAN", "program": "dft", "energy_above_hull_meV_per_atom": 71, "magnetic_order": "none"}, "notes_on_the_results": {"notes": ["On the potential's vacancy and saddle, r²SCAN found forces of 0.06 eV/Å (rms), for which the change from relaxing, under 0.02 eV, was only estimated.", "The easiest path, which crosses the crystal in the ab plane, takes 0.99 eV, by a calculation that rests partly on structures which only the potential relaxed.", "In the supercell the potential has 1.08 eV for the saddle that limits its own easiest path, and on the same structures, with no atom moved, a second potential, PET-OMat, has 1.04 eV.", "The remaining notes are on the crystal's structure and ground state.", "The crystal lies 71 meV per atom above another structure of this formula, one from Alexandria in space group P4/mmm too but with its atoms arranged differently."]}, "run_times": {"this_property": ["The learned potential PET-MAD, relaxations and nudged elastic bands for a vacancy's hops, then single points of the smaller cell in PET-OMat (63 atoms, at least 2 paths, minima and saddles relaxed again with 255 atoms): 6.9 min on 16 vCPUs (AMD EPYC).", "The learned potential PET-MAD, finite-difference Hessian to precondition DFT's steps, 3 runs (63 atoms): 36 to 39 s each on 4 vCPUs (Intel Xeon), summing to 1.9 min.", "r²SCAN single point, 4 runs (63 atoms, 75 k-points): 85 s to 2.2 min each on 16 vCPUs (Intel Xeon), summing to 7.2 min.", "Together these used 3.9 vCPU-hours."]}}